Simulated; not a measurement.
{"material": "amorphous TiO₂", "defect": "Ni in place of Ti", "method": "These results are calculated by density functional theory, in the hybrid HSE06 unless a key names another functional. The film is modelled by 6 periodic cells, with no surface, which were chosen from 8 for a low energy and a wide gap. First the learned potential PET-MAD-S 1.6 quenched them from the melt at about 50 K/ps, with springs to keep hot anions from pairing. r²SCAN then aged each by keeping whichever of over 100 local disturbances lowered it, and r²SCAN+rVV10 relaxed it to zero stress. Plain r²SCAN then relaxed its atoms once more. Each site is a random Ti atom of a cell. The film only relaxes about the defect, and isn't melted or annealed with it, so an impurity that was there during growth may be bonded otherwise. Our plane-wave PAW DFT code relaxed each charge at fixed volume and spin, first in r²SCAN (500 eV) from distorted starts and from the neighbouring charges' structures, and then in HSE06 (450 eV) from the best of those, and at some sites also from the bond that two holes make in the cell with nothing added, at Γ. Spin–orbit coupling and zero-point motion are left out. Charged cells have Kumagai and Oba's correction, and vertical levels that of Gake et al., both in our own code, with the film's dielectric constants from perturbation theory in r²SCAN, at Γ in one to three of its cells. A carrier that is trapped away from the defect gets a point charge of its own, even in a neutral cell. Where such a neutral has one pair and no spin, the defect's point charge is shifted by the dipole of the ions' moves. With a distant carrier the correction is rough, and can be off by more than the error stated below.", "known_error": "In our tests, mostly on vacancies, H and main-group guests in oxides and nitrides, a site's thermodynamic level in HSE06 moved by 0.05 eV in VASP at the same structures (root mean square), by 0.2 in a cell four times as large, and by 0.2 with 60% more starts, which moved a mean of six sites by 0.1. Most hardly moved, and a few by 1 eV or more. Those starts moved HSE06's vertical levels by 0.4 eV, and formation energies in both HSE06 and r²SCAN by 0.2, apart from two sites in Si₃N₄. Where we compared them, HSE06's gaps of such cells lay from about 1.5 eV under measured ones (SiO₂ and AlN) to about 1 over (Nb₂O₅), so whether a level near an edge is in a real film's gap isn't settled.", "check_against_measurements": "In HSE06, eleven vertical levels in amorphous oxides were 0.9 eV from measured absorption, photoemission and detrapping energies (root mean square), which misses our bar of 0.6, though an absorption also has the attraction that these leave out. The error in a change was 1.2 eV, against 2.1 for predicting none. HSE06's thermodynamic levels in two silicate glasses failed against redox potentials in melts: under 80% of pairs were in order, and changes were worse than predicting none. A melt compensates each charge and these cells don't, and the errors follow the defect's charge, by about 1 eV for each unit.", "definitions": "A level is the Fermi level at which two relaxed charges are equal in energy, whatever barrier lies between them. A vertical level keeps the atoms of its first charge, and has no attraction between electron and hole. Each method's edges are its own highest filled and lowest empty levels of the same cell with nothing added. They can be tail states, and they and the film's own traps can lie on the miscoordinated atoms that a fast quench leaves. U is the level at which a charge gains an electron less that at which it loses one. It is given only at sites where every carrier is on or beside the defect, and the spin on the Ni changes in both steps with no bond between anions made or broken, so its mean needn't be the difference of the mean levels. A carrier counts as spread if under about half of it lies in a sphere of 15 atoms' volume. So small a cell can't hold a shallow, hydrogen-like state. A state with no unpaired electron is spin-restricted. Some vertical levels' final states were also tried with two unpaired electrons, of parallel or opposed spins, and the lowest that is on or beside the defect counts. Each method has its own state of each charge, which is the lowest that it found before any correction, except that one with a spread carrier has to be 0.7 eV lower to count, and one with a carrier trapped elsewhere 0.5 eV. Charges that weren't tried can be lower, as the film itself can trap further carriers. A bond is any contact within 0.45 Å of the covalent radii's sum that no third atom bridges at over 80°. But two cations, or two anions, that have two N or O neighbours in common count as bonded only if they share a filled orbital near the gap. Formation energies have the Fermi level at the method's own valence edge, and exchange atoms with fcc Ni and ω-Ti. They leave out what the glass itself gained, where undoing the defect shows a gain. If the Ni held all the change, its formal valence would be the charge plus 4.", "charges_tried": ["+1", "0", "−1", "−2", "−3"], "sites": 6, "levels": [{"charges": "+1/0", "above_valence_edge_in_hse06_ev": null, "below_conduction_edge_in_hse06_ev": null, "above_valence_edge_by_site_in_hse06_ev": [null, null, null, null, null, 1.76], "above_valence_edge_in_r2scan_ev": null, "notes_on_hse06": ["At 3 of the 6 sites there is no value, as at charge +1 and 0 two holes may do better in the bond that they make in the cell with nothing added, which the search didn't settle.", "At 2 of the 6 sites there is no value, as at charge 0 two holes may do better in the bond that they make in the cell with nothing added, which the search didn't settle.", "At 1 of the 6 sites a carrier lies mainly on the film's atoms beyond the defect's first neighbours at charge +1 and 0, in a trap that the film has anyway or that the defect made."]}, {"charges": "0/−1", "above_valence_edge_in_hse06_ev": null, "below_conduction_edge_in_hse06_ev": null, "above_valence_edge_by_site_in_hse06_ev": [null, null, null, null, null, 1.92], "above_valence_edge_in_r2scan_ev": null, "notes_on_hse06": ["At 5 of the 6 sites there is no value, as at charge 0 two holes may do better in the bond that they make in the cell with nothing added, which the search didn't settle.", "At 1 of the 6 sites neither charge is the lowest anywhere in the gap.", "At 1 of the 6 sites a carrier lies mainly on the film's atoms beyond the defect's first neighbours at charge 0, in a trap that the film has anyway or that the defect made."]}, {"charges": "−1/−2", "above_valence_edge_in_hse06_ev": {"mean": 1.56, "standard_deviation": 0.26, "sites": 6}, "below_conduction_edge_in_hse06_ev": {"mean": 2.68, "standard_deviation": 0.27, "sites": 6}, "above_valence_edge_by_site_in_hse06_ev": [1.23, 1.67, 1.46, 1.99, 1.45, 1.54], "above_valence_edge_in_r2scan_ev": {"mean": 1.31, "standard_deviation": 0.27, "sites": 6}}, {"charges": "−2/−3", "above_valence_edge_in_hse06_ev": {"mean": 3.63, "standard_deviation": 0.08, "sites": 6}, "below_conduction_edge_in_hse06_ev": {"mean": 0.61, "standard_deviation": 0.09, "sites": 6}, "above_valence_edge_by_site_in_hse06_ev": [3.57, 3.65, 3.72, 3.59, 3.54, 3.74], "above_valence_edge_in_r2scan_ev": {"mean": 3.04, "standard_deviation": 0.14, "sites": 6}, "notes_on_hse06": ["At all 6 sites a carrier lies mainly on the film's atoms beyond the defect's first neighbours at charge −3, in a trap that the film has anyway or that the defect made."]}, {"charges": "+1/−1", "above_valence_edge_in_hse06_ev": null, "below_conduction_edge_in_hse06_ev": null, "above_valence_edge_by_site_in_hse06_ev": [null, null, 1.99, 1.66, null, 1.84], "above_valence_edge_where_all_carriers_are_on_or_beside_the_defect_in_hse06_ev": null, "above_valence_edge_in_r2scan_ev": null, "notes_on_hse06": ["At 3 of the 6 sites there is no value, as at charge +1 two holes may do better in the bond that they make in the cell with nothing added, which the search didn't settle.", "At 1 of the 6 sites a carrier lies mainly on the film's atoms beyond the defect's first neighbours at charge +1, in a trap that the film has anyway or that the defect made."]}, {"charges": "0/−2", "above_valence_edge_in_hse06_ev": null, "below_conduction_edge_in_hse06_ev": null, "above_valence_edge_by_site_in_hse06_ev": [null, null, null, null, null, 1.73], "above_valence_edge_in_r2scan_ev": null, "notes_on_hse06": ["At 5 of the 6 sites there is no value, as at charge 0 two holes may do better in the bond that they make in the cell with nothing added, which the search didn't settle.", "At 1 of the 6 sites a carrier lies mainly on the film's atoms beyond the defect's first neighbours at charge 0, in a trap that the film has anyway or that the defect made."]}, {"charges": "+1/−2", "above_valence_edge_in_hse06_ev": null, "below_conduction_edge_in_hse06_ev": null, "above_valence_edge_by_site_in_hse06_ev": [null, null, 1.82, 1.77, null, 1.74], "above_valence_edge_where_all_carriers_are_on_or_beside_the_defect_in_hse06_ev": null, "above_valence_edge_in_r2scan_ev": null, "notes_on_hse06": ["At 3 of the 6 sites there is no value, as at charge +1 two holes may do better in the bond that they make in the cell with nothing added, which the search didn't settle.", "At 1 of the 6 sites a carrier lies mainly on the film's atoms beyond the defect's first neighbours at charge +1, in a trap that the film has anyway or that the defect made."]}], "vertical_levels": [{"from_charge": "+1", "to_charge": "0", "above_valence_edge_in_hse06_ev": null, "below_conduction_edge_in_hse06_ev": null, "above_valence_edge_by_site_in_hse06_ev": [null, null, 3.73, 3.18, null, null], "notes_on_hse06": ["At 4 of the 6 sites there is no value, as a carrier lay away from the defect, the orbital nearest the gap wasn't the defect's, the changed state wasn't found on it, a calculation failed, or a relaxed state is in doubt. Any mean leaves such sites out."]}, {"from_charge": "−1", "to_charge": "0", "above_valence_edge_in_hse06_ev": {"mean": 0.14, "standard_deviation": 0.12, "sites": 2}, "below_conduction_edge_in_hse06_ev": {"mean": 4.11, "standard_deviation": 0.15, "sites": 2}, "above_valence_edge_by_site_in_hse06_ev": [null, 0.05, null, 0.23, null, null], "notes_on_hse06": ["At 4 of the 6 sites there is no value, as a carrier lay away from the defect, the orbital nearest the gap wasn't the defect's, the changed state wasn't found on it, a calculation failed, or a relaxed state is in doubt. Any mean leaves such sites out."]}, {"from_charge": "−1", "to_charge": "−2", "above_valence_edge_in_hse06_ev": {"mean": 2.88, "standard_deviation": 0.36, "sites": 6}, "below_conduction_edge_in_hse06_ev": {"mean": 1.36, "standard_deviation": 0.37, "sites": 6}, "above_valence_edge_by_site_in_hse06_ev": [2.51, 3.09, 2.61, 3.28, 2.55, 3.21]}, {"from_charge": "−2", "to_charge": "−1", "above_valence_edge_in_hse06_ev": {"mean": 0.43, "standard_deviation": 0.19, "sites": 6}, "below_conduction_edge_in_hse06_ev": {"mean": 3.81, "standard_deviation": 0.19, "sites": 6}, "above_valence_edge_by_site_in_hse06_ev": [0.18, 0.77, 0.45, 0.4, 0.4, 0.39]}], "states_in_hse06": [{"charge": "+1", "sites_by_where_its_carriers_lie": null, "sites_where_it_is_the_lowest_of_the_charges_tried_somewhere_in_the_gap": 1, "sites_where_the_lowest_charge_is_unknown_as_one_has_no_energy": 5, "sites_by_unpaired_electrons": null, "sites_by_element_with_most_spin": null, "sites_with_a_new_bond_between_anions": null, "spin_on_the_added_Ni_where_the_state_has_unpaired_electrons": null, "bonds_of_the_added_Ni": null, "formation_energy_in_r2scan_ev": null}, {"charge": "0", "sites_by_where_its_carriers_lie": null, "sites_where_it_is_the_lowest_of_the_charges_tried_somewhere_in_the_gap": 0, "sites_where_the_lowest_charge_is_unknown_as_one_has_no_energy": 5, "sites_by_unpaired_electrons": null, "sites_by_element_with_most_spin": null, "sites_with_a_new_bond_between_anions": null, "spin_on_the_added_Ni_where_the_state_has_unpaired_electrons": null, "bonds_of_the_added_Ni": null, "formation_energy_in_r2scan_ev": null}, {"charge": "−1", "sites_by_where_its_carriers_lie": {"on or beside the defect": 6}, "sites_where_it_is_the_lowest_of_the_charges_tried_somewhere_in_the_gap": 0, "sites_where_the_lowest_charge_is_unknown_as_one_has_no_energy": 5, "sites_by_unpaired_electrons": {"1": 5, "3": 1}, "sites_by_element_with_most_spin": {"Ni": 6}, "spin_on_the_added_Ni_where_the_state_has_unpaired_electrons": {"mean": 1.14, "standard_deviation": 0.48, "sites": 6}, "bonds_of_the_added_Ni": {"O": {"mean_number": 5.5, "mean_length_angstrom": 1.94}}, "formation_energy_in_r2scan_ev": {"mean": 9.18, "standard_deviation": 0.25, "sites": 6}}, {"charge": "−2", "sites_by_where_its_carriers_lie": {"on or beside the defect": 6}, "sites_where_it_is_the_lowest_of_the_charges_tried_somewhere_in_the_gap": 1, "sites_where_the_lowest_charge_is_unknown_as_one_has_no_energy": 5, "sites_by_unpaired_electrons": {"2": 6}, "sites_by_element_with_most_spin": {"Ni": 6}, "spin_on_the_added_Ni_where_the_state_has_unpaired_electrons": {"mean": 1.74, "standard_deviation": 0.01, "sites": 6}, "bonds_of_the_added_Ni": {"O": {"mean_number": 5.7, "mean_length_angstrom": 2.06}}, "formation_energy_in_r2scan_ev": {"mean": 10.48, "standard_deviation": 0.31, "sites": 6}}, {"charge": "−3", "sites_by_where_its_carriers_lie": {"some trapped elsewhere in the film": 6}, "sites_where_it_is_the_lowest_of_the_charges_tried_somewhere_in_the_gap": 1, "sites_where_the_lowest_charge_is_unknown_as_one_has_no_energy": 5, "sites_by_unpaired_electrons": {"1": 4, "3": 2}, "sites_by_element_with_most_spin": {"Ni": 6}, "spin_on_the_added_Ni_where_the_state_has_unpaired_electrons": {"mean": 1.73, "standard_deviation": 0.01, "sites": 6}, "bonds_of_the_added_Ni": {"O": {"mean_number": 5.7, "mean_length_angstrom": 2.06}}, "formation_energy_in_r2scan_ev": {"mean": 13.52, "standard_deviation": 0.23, "sites": 6}}], "film": {"cells": 6, "atoms_in_a_cell": {"O": 72, "Ti": 36}, "atoms_of_all_its_cells_by_number_of_bonds_in_r2scan": {"O": {"2": 92, "3": 292, "4": 48}, "Ti": {"4": 3, "5": 57, "6": 137, "7": 19}}, "density_in_r2scan_rvv10_g_per_cm3": 3.85, "static_dielectric_constant_in_r2scan": 33.0, "electronic_dielectric_constant_in_r2scan": 5.6, "gap_in_hse06_ev": 4.24, "gap_in_r2scan_ev": 2.98, "cells_found_to_trap_one_hole_stably_with_nothing_added_in_hse06": "6 of 6", "level_of_that_hole_above_valence_edge_in_hse06_ev": {"mean": 1.12, "standard_deviation": 0.08, "sites": 6}, "cells_found_to_trap_one_electron_stably_with_nothing_added_in_hse06": "6 of 6", "level_of_that_electron_above_valence_edge_in_hse06_ev": {"mean": 3.54, "standard_deviation": 0.08, "sites": 6}}, "run_times": ["a batch of r²SCAN relaxations in our DFT code, 189 runs (108 atoms): 12 to 959 s each on 16 vCPUs (AMD EPYC, Intel Xeon).", "a batch of HSE06 relaxations in our DFT code, 62 runs (108 atoms): 38 to 3,922 s each on 16 vCPUs (AMD EPYC).", "a batch of HSE06 single points in our DFT code, 6 runs (108 atoms): 287 to 556 s each on 16 vCPUs (AMD EPYC).", "a further r²SCAN relaxation in our DFT code, 5 runs (108 atoms): 26 to 60 s each on 8 vCPUs (Intel Xeon).", "a further HSE06 relaxation in our DFT code, 10 runs (108 atoms): 95 to 2,078 s each on 8 vCPUs (Intel Xeon).", "a further HSE06 single point in our DFT code, with no result, 2 runs (108 atoms): 3 to 6 s each on 8 vCPUs (Intel Xeon).", "a further HSE06 single point in our DFT code, 4 runs (108 atoms): 307 to 544 s each on 8 vCPUs (Intel Xeon).", "a further HSE06 relaxation in our DFT code, 3 runs: 46 to 121 s each on 16 vCPUs (Intel Xeon).", "a further r²SCAN relaxation in our DFT code (108 atoms): 104 s on 16 vCPUs (Intel Xeon).", "a further r²SCAN relaxation in our DFT code, 4 runs (108 atoms): 290 to 444 s each on 4 vCPUs (Intel Xeon)."]}